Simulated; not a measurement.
{"material": "HfO2 with Al on 12.5% of the cation sites and compensating vacancies on 3.12% of the O sites, with the dopants filling adjacent cation planes in turn, normal to the polar phase's a axis, stress-free", "wanted": "its permittivity, stiffness and piezoelectric constants", "series": ["HfO2 with 4 Al on cation sites and 2 anion vacancies, in a cell of 32 formula units, stress-free: the dopants' arrangement changes", "HfO2 with 4 X on cation sites and 2 anion vacancies, in a cell of 32 formula units, with the dopants filling adjacent cation planes in turn, normal to the polar phase's a axis, stress-free: the element X changes"], "method": "Plane-wave PAW DFT in our DFT code, at 0 K, in a neutral periodic cell of 32 formula units, Hf28Al4O62, with a smooth cutoff centred at 570 eV (510 in HSE06). Structures were searched with the learned potential PET-MAD, and relaxed on the forces of r²SCAN+rVV10. Vacancies and guest anions are on the lowest sites that a search of each stress-free phase found. The search for the tetragonal phase leans against forms in which Hf and Zr lose their eighth bond, so such a form can lie lower. The cell's edges are relaxed and its angles held, but for the monoclinic one. Values in r²SCAN, PBEsol, LDA and HSE06 are each relaxed again in that functional, on its own lattice. Gaps are between the last filled and the first empty level on four k-points that include Γ, after a search for lower electronic states. Optical permittivities and Born charges are by perturbation theory, on k-points that our DFT code refines. The ions' harmonic response, the stiffness and the Berry phases are by finite differences on the k-point (¼, ¼, ¼), and in HSE06 on those four points.", "definitions": "Permittivities are relative and at fixed strain, stiffnesses are at fixed field, and piezoelectric constants are the proper ones. All are those of one domain, with no part from moving walls, hopping defects or a change of phase. Axes 1, 2 and 3 are x, y and z, which lie along or near each cell's a, b and c. In the polar phase a is the long axis, and c points along the polarisation as counted from the fluorite structure. The tetragonal phase has a cell like the fluorite's, and its fourfold axis is that of its largest shift, which is usually a. d33f is along c, with the plane across it clamped. A mean is a third of the trace. The effective polar frequency is that at which one vibration with all the Born charges' strength would give the ions' part of the permittivity. The shifts are means along axis 3, for a field or a strain along it, and linearity is tested only there. Coordinations are Hoppe's effective ones.", "known_errors": ["Mean errors of r²SCAN+rVV10 against measurements at room temperature, with marks that were set beforehand: monoclinic and polar fluorites' static permittivity, 17% on 4 values (mark 25%); bulk yttria-stabilised zirconia's static permittivity, 21% on 4 values (mark 20%) and 44% on 1 change with doping, which misses; doped tetragonal and cubic films' static permittivity, 41% on 6 values (mark 25%), which misses; yttria-stabilised zirconia's optical permittivity, 9% on 1 value (mark 10%).", "For HfO2 and its alloys alone, the sizes were off by these amounts: static permittivity −31 to +145% (8 values).", "For ZrO2 and its alloys alone, the sizes were off by these amounts: static permittivity −11 to +27% (6 values); optical permittivity +9% (1 value).", "Laboratories differ by up to about half on these permittivities. Stiffnesses, piezoelectric constants, strained films and uncompensated vacancies weren't checked against measurements.", "Against denser k-meshes, in one or two doped cells, the semilocal permittivities, stiffnesses and e33 moved by 0.2% at most, and the shears' e by under 2%, but the one k-point splits tetragonal HfO2's two equal principal values by up to 6%.", "In 16 polar cells VASP, along our DFT code's patterns of shifts, differed on average by 2.9% in the ions' part of ε33, 3.7% in e33 and 0.6% in C33.", "In 3 doped hafnias, the standard deviation between two or three quasi-random arrangements was 0 to 2% in the monoclinic phase's mean static permittivity, 1 to 5% in the polar one's, 18 to 39% in the tetragonal one's and 7 to 43% in e33.", "In 5 doped zirconias, the standard deviation between two or three quasi-random arrangements was 0 to 1% in the monoclinic phase's mean static permittivity, 1 to 10% in the polar one's, 2 to 7% in the tetragonal one's and 3 to 32% in e33."], "doubts": ["Some of these results are doubtful; see the notes after them."], "phases": {"polar orthorhombic (Pca2₁)": {"mean_static_permittivity": {"r²SCAN+rVV10": 22.9, "r²SCAN": 23.5, "PBEsol": 24.7, "LDA": 25.6, "HSE06": 24.0}, "static_permittivity_11_22_33": {"r²SCAN+rVV10": [17.8, 23.8, 27.1], "r²SCAN": [17.9, 25.4, 27.3], "PBEsol": [19.2, 25.7, 29.3], "LDA": [19.4, 24.7, 32.5], "HSE06": [17.4, 26.1, 28.4]}, "mean_optical_permittivity": {"r²SCAN+rVV10": 4.48, "r²SCAN": 4.44, "PBEsol": 4.85, "LDA": 4.88, "HSE06": 4.18}, "e33_C_per_m2": {"r²SCAN+rVV10": -2.08, "r²SCAN": -2.03, "PBEsol": -2.14, "LDA": -3.04, "HSE06": -2.74}, "e31_C_per_m2": {"r²SCAN+rVV10": -1.99, "r²SCAN": -2.52, "PBEsol": -2.05, "LDA": -2.41, "HSE06": -3.57}, "e32_C_per_m2": {"r²SCAN+rVV10": -1.49, "r²SCAN": -1.44, "PBEsol": -1.56, "LDA": -2.13, "HSE06": -1.89}, "e15_C_per_m2": {"r²SCAN+rVV10": -0.26, "r²SCAN": -0.31, "PBEsol": -0.28, "LDA": -0.53, "HSE06": -0.42}, "e24_C_per_m2": {"r²SCAN+rVV10": 0.58, "r²SCAN": 0.5, "PBEsol": 0.63, "LDA": 0.64, "HSE06": 0.23}, "d33_pm_per_V": {"r²SCAN+rVV10": -4.4, "r²SCAN": -4.3, "PBEsol": -4.9, "LDA": -9.4, "HSE06": -11.2}, "d31_pm_per_V": {"r²SCAN+rVV10": -5.9, "r²SCAN": -10.1, "PBEsol": -6.7, "LDA": -9.9, "HSE06": -29.3}, "d32_pm_per_V": {"r²SCAN+rVV10": -1.0, "r²SCAN": 0.0, "PBEsol": -1.2, "LDA": -2.6, "HSE06": 0.4}, "d15_pm_per_V": {"r²SCAN+rVV10": -5.1, "r²SCAN": -7.2, "PBEsol": -6.5, "LDA": -16.8, "HSE06": -22.7}, "d24_pm_per_V": {"r²SCAN+rVV10": 7.1, "r²SCAN": 6.6, "PBEsol": 8.3, "LDA": 6.6, "HSE06": 0.6}, "d33f_pm_per_V": {"r²SCAN+rVV10": -5.93, "r²SCAN": -5.75, "PBEsol": -6.68, "LDA": -11.89, "HSE06": -9.2}, "C11_C22_C33_GPa": {"r²SCAN+rVV10": [285, 375, 370], "r²SCAN": [234, 365, 359], "PBEsol": [272, 355, 350], "LDA": [300, 370, 356], "HSE06": [158, 345, 324]}, "C23_C13_C12_GPa": {"r²SCAN+rVV10": [122, 78, 114], "r²SCAN": [117, 54, 97], "PBEsol": [115, 76, 108], "LDA": [112, 80, 115], "HSE06": [92, 0, 61]}, "C44_C55_C66_GPa": {"r²SCAN+rVV10": [89, 51, 97], "r²SCAN": [88, 40, 90], "PBEsol": [82, 46, 91], "LDA": [86, 45, 101], "HSE06": [89, 23, 84]}, "Hill_bulk_and_shear_moduli_GPa": {"r²SCAN+rVV10": [180, 90], "r²SCAN": [160, 82], "PBEsol": [171, 83], "LDA": [171, 85], "HSE06": [107, 67]}, "gap_eV": {"r²SCAN+rVV10": 4.64, "r²SCAN": 4.7, "PBEsol": 4.13, "LDA": 4.09, "HSE06": 5.85}, "lattice_constants_A": {"r²SCAN+rVV10": [5.236, 4.985, 5.039], "r²SCAN": [5.264, 4.996, 5.055], "PBEsol": [5.232, 4.988, 5.038], "LDA": [5.174, 4.948, 4.993], "HSE06": [5.273, 4.998, 5.061]}, "what_explains_them_in_r²SCAN+rVV10": {"volume_per_cation_site_A3": 32.88, "density_g_per_cm3": 9.623, "by_element": {"Al": {"coordination": 4.8, "bond_A": 1.873, "bader_charge_e": 2.59, "mean_born_charge_e": 3.24, "shift_against_O_pm_per_MV_per_cm": 0.74, "shift_against_O_pm_per_percent_of_strain": -1.08}, "Hf": {"coordination": 6.4, "bond_A": 2.116, "bader_charge_e": 2.73, "mean_born_charge_e": 5.1, "shift_against_O_pm_per_MV_per_cm": 1.0, "shift_against_O_pm_per_percent_of_strain": -1.38}, "O": {"coordination": 3.2, "bond_A": 2.082, "bader_charge_e": -1.4, "mean_born_charge_e": -2.51}}, "largest_shear_stress_that_the_held_shape_leaves_GPa": 1.0, "anions'_mean_polar_shift_A": 0.184, "vacancies'_and_guest_anions'_sites": [{"what": "anion vacancy", "bonded_sites": ["Al", "Al", "Hf", "Hf"], "nearest_dopant_A": 2.1, "nearest_vacancy_A": 5.7}, {"what": "anion vacancy", "bonded_sites": ["Al", "Al", "Hf"], "nearest_dopant_A": 2.0, "nearest_vacancy_A": 5.7}], "effective_polar_frequency_per_cm": 286, "ions'_part_of_the_permittivity_33": {"linear": 22.6, "between fields of ±1 MV/cm": 22.7}, "with_the_ions_clamped": {"e33_C_per_m2": 0.46, "C33_GPa": 459}, "ions'_part_of_e33_C_per_m2": {"linear": -2.53, "between strains of ±0.5%": -2.55}}}, "tetragonal (P4₂/nmc)": {"mean_static_permittivity": {"r²SCAN+rVV10": 28.1, "r²SCAN": 28.9, "PBEsol": 30.7, "LDA": 31.6, "HSE06": 26.3}, "static_permittivity's_principal_values": {"r²SCAN+rVV10": [18.5, 30.1, 35.8], "r²SCAN": [18.1, 30.9, 37.7], "PBEsol": [21.0, 32.1, 39.1], "LDA": [23.6, 33.9, 37.4], "HSE06": [17.8, 28.1, 33.0]}, "mean_optical_permittivity": {"r²SCAN+rVV10": 4.52, "r²SCAN": 4.5, "PBEsol": 4.9, "LDA": 4.93, "HSE06": 4.24}, "gap_eV": {"r²SCAN+rVV10": 4.9, "r²SCAN": 4.92, "PBEsol": 4.36, "LDA": 4.33, "HSE06": 6.11}, "lattice_constants_A": {"r²SCAN+rVV10": [5.131, 5.055, 5.01], "r²SCAN": [5.153, 5.066, 5.022], "PBEsol": [5.127, 5.057, 5.009], "LDA": [5.069, 5.017, 4.967], "HSE06": [5.148, 5.068, 5.023]}, "share_of_Hf_and_Zr_with_eight_bonds_of_those_that_vacancies_allow": {"r²SCAN+rVV10": 0.57, "r²SCAN": 0.57, "PBEsol": 0.48, "LDA": 0.57, "HSE06": 0.57}, "no_value": {"r²SCAN+rVV10": "It's unstable against some strain, so nothing that rests on its stiffness is given."}, "what_explains_them_in_r²SCAN+rVV10": {"volume_per_cation_site_A3": 32.49, "density_g_per_cm3": 9.74, "by_element": {"Al": {"coordination": 4.4, "bond_A": 1.85, "bader_charge_e": 2.59, "mean_born_charge_e": 3.22, "shift_against_O_pm_per_MV_per_cm": 0.35}, "Hf": {"coordination": 6.5, "bond_A": 2.124, "bader_charge_e": 2.73, "mean_born_charge_e": 5.11, "shift_against_O_pm_per_MV_per_cm": 1.37}, "O": {"coordination": 3.1, "bond_A": 2.083, "bader_charge_e": -1.4, "mean_born_charge_e": -2.52}}, "largest_shear_stress_that_the_held_shape_leaves_GPa": 0.9, "anions'_mean_tetragonal_shift_along_a_b_c_A": [0.3, 0.03, 0.01], "vacancies'_and_guest_anions'_sites": [{"what": "anion vacancy", "bonded_sites": ["Al", "Hf", "Hf", "Hf"], "nearest_dopant_A": 2.0, "nearest_vacancy_A": 6.0}, {"what": "anion vacancy", "bonded_sites": ["Al", "Hf", "Hf", "Hf"], "nearest_dopant_A": 2.0, "nearest_vacancy_A": 6.0}], "effective_polar_frequency_per_cm": 253, "ions'_part_of_the_permittivity_33": {"linear": 31.2, "between fields of ±1 MV/cm": 31.2}}}, "monoclinic (P2₁/c)": {"mean_static_permittivity": {"r²SCAN+rVV10": 17.1, "r²SCAN": 17.2, "PBEsol": 17.9, "LDA": 17.2, "HSE06": 17.3}, "static_permittivity's_principal_values": {"r²SCAN+rVV10": [14.3, 18.1, 18.9], "r²SCAN": [14.5, 18.0, 19.2], "PBEsol": [14.9, 18.8, 19.9], "LDA": [14.2, 18.2, 19.1], "HSE06": [14.3, 17.5, 20.0]}, "mean_optical_permittivity": {"r²SCAN+rVV10": 4.39, "r²SCAN": 4.35, "PBEsol": 4.74, "LDA": 4.77, "HSE06": 4.1}, "Hill_bulk_and_shear_moduli_GPa": {"r²SCAN+rVV10": [169, 80]}, "gap_eV": {"r²SCAN+rVV10": 4.53, "r²SCAN": 4.52, "PBEsol": 3.93, "LDA": 3.91, "HSE06": 5.66}, "lattice_constants_A": {"r²SCAN+rVV10": [5.211, 5.084, 5.115], "r²SCAN": [5.247, 5.103, 5.12], "PBEsol": [5.221, 5.087, 5.116], "LDA": [5.163, 5.042, 5.077], "HSE06": [5.257, 5.113, 5.116]}, "what_explains_them_in_r²SCAN+rVV10": {"angles_deg": [90.0, 90.0, 99.6], "volume_per_cation_site_A3": 33.41, "density_g_per_cm3": 9.472, "by_element": {"Al": {"coordination": 5.2, "bond_A": 1.909, "bader_charge_e": 2.59, "mean_born_charge_e": 3.31, "shift_against_O_pm_per_MV_per_cm": 0.74}, "Hf": {"coordination": 6.6, "bond_A": 2.118, "bader_charge_e": 2.72, "mean_born_charge_e": 5.04, "shift_against_O_pm_per_MV_per_cm": 0.52}, "O": {"coordination": 3.3, "bond_A": 2.088, "bader_charge_e": -1.39, "mean_born_charge_e": -2.49}}, "largest_shear_stress_that_the_held_shape_leaves_GPa": 0.4, "vacancies'_and_guest_anions'_sites": [{"what": "anion vacancy", "bonded_sites": ["Al", "Al", "Hf"], "nearest_dopant_A": 2.0, "nearest_vacancy_A": 2.8}, {"what": "anion vacancy", "bonded_sites": ["Al", "Al", "Hf"], "nearest_dopant_A": 2.0, "nearest_vacancy_A": 2.8}], "effective_polar_frequency_per_cm": 342, "ions'_part_of_the_permittivity_33": {"linear": 13.8, "between fields of ±1 MV/cm": 13.9}}}}, "changes": {"from": "HfO2 with Al on 12.5% of the cation sites and compensating vacancies on 3.12% of the O sites, stress-free", "the polar phase's mean static permittivity": {"r²SCAN+rVV10": -0.4, "r²SCAN": -0.5, "PBEsol": 0.1, "LDA": 3.0, "HSE06": 0.6, "methods_agree_on_the_sign": "no"}, "the polar phase's e33, in C/m²": {"r²SCAN+rVV10": 0.36, "r²SCAN": 0.4, "PBEsol": 0.22, "LDA": -0.95, "HSE06": -0.39, "methods_agree_on_the_sign": "no"}, "the polar phase's d33 with its plane clamped, in pm/V": {"r²SCAN+rVV10": 1.12, "r²SCAN": 1.58, "PBEsol": 0.49, "LDA": -6.06, "HSE06": -2.25, "methods_agree_on_the_sign": "no"}, "the tetragonal phase's mean static permittivity": {"r²SCAN+rVV10": -4.0, "r²SCAN": -0.7, "PBEsol": -1.6, "LDA": 5.2, "HSE06": -1.5, "methods_agree_on_the_sign": "no", "note": "In at least one method the other case's tetragonal cell is far from its pure phase."}, "the monoclinic phase's mean static permittivity": {"r²SCAN+rVV10": -0.1, "r²SCAN": -0.7, "PBEsol": -0.2, "LDA": 0.0, "HSE06": 0.0, "methods_agree_on_the_sign": "too close to tell"}}, "r²SCAN+rVV10_structure_of_the_polar_phase": {"cell_A": [[10.473, 0.0, 0.0], [0.0, 9.97, 0.0], [0.0, 0.0, 10.078]], "fractional_positions": {"Al": "0.9355 0.9582 0.9642; 0.9807 0.0349 0.4637; 0.0513 0.7309 0.7734; 0.0257 0.2684 0.2581", "Hf": "0.0154 0.7710 0.2685; 0.9911 0.4849 0.0068; 0.9839 0.4958 0.5099; 0.0166 0.2444 0.7513; 0.7523 0.0065 0.7406; 0.7737 0.9993 0.2427; 0.7319 0.7517 0.0027; 0.7413 0.7385 0.4744; 0.7762 0.4914 0.7614; 0.7689 0.4855 0.2515; 0.7399 0.2552 0.0102; 0.7378 0.2567 0.5027; 0.4793 0.9890 0.0018; 0.4922 0.9870 0.4997; 0.5270 0.7467 0.7379; 0.5079 0.7594 0.2520; 0.4861 0.4974 0.0009; 0.4750 0.4898 0.4942; 0.5216 0.2658 0.7547; 0.5114 0.2588 0.2496; 0.2690 0.0000 0.7471; 0.2627 0.9944 0.2656; 0.2240 0.7648 0.0131; 0.2250 0.7658 0.5209; 0.2645 0.4926 0.7492; 0.2482 0.5019 0.2451; 0.2538 0.2579 0.9922; 0.2299 0.2554 0.4946", "O": "0.8267 0.8641 0.8631; 0.8694 0.8823 0.3892; 0.8854 0.8470 0.1223; 0.9389 0.5989 0.8377; 0.8198 0.5993 0.5922; 0.9075 0.6198 0.3534; 0.8201 0.5820 0.0745; 0.8721 0.3499 0.8864; 0.8893 0.3546 0.6347; 0.8532 0.3736 0.3937; 0.8972 0.3488 0.1455; 0.9287 0.0803 0.8207; 0.8350 0.0828 0.5659; 0.9362 0.1198 0.3118; 0.8391 0.0852 0.0627; 0.5902 0.8948 0.8635; 0.6655 0.8705 0.6175; 0.6148 0.8895 0.3707; 0.6372 0.8975 0.1209; 0.6792 0.6501 0.8298; 0.5700 0.6534 0.5577; 0.6705 0.6504 0.3104; 0.5634 0.6634 0.0730; 0.6210 0.3942 0.8835; 0.6409 0.3904 0.6304; 0.6059 0.3859 0.3805; 0.6376 0.3922 0.1311; 0.6809 0.1615 0.8358; 0.5861 0.1362 0.5979; 0.6823 0.1568 0.3257; 0.5724 0.1542 0.0796; 0.3376 0.8735 0.8887; 0.3968 0.8636 0.6341; 0.3611 0.8545 0.3863; 0.3835 0.8595 0.1324; 0.4336 0.5937 0.8219; 0.3192 0.5980 0.5807; 0.4187 0.5921 0.3196; 0.3158 0.5918 0.0740; 0.3703 0.3636 0.8712; 0.3883 0.3517 0.6212; 0.3508 0.3619 0.3691; 0.3892 0.3595 0.1212; 0.4238 0.1104 0.8393; 0.3227 0.0925 0.5714; 0.4324 0.0951 0.3344; 0.3103 0.0945 0.0883; 0.0653 0.8512 0.9159; 0.1400 0.8699 0.6752; 0.1071 0.9108 0.4082; 0.1403 0.8843 0.1556; 0.1861 0.6469 0.8449; 0.0659 0.6545 0.6040; 0.1686 0.6589 0.3534; 0.0792 0.6257 0.1201; 0.1201 0.3865 0.8744; 0.1379 0.3881 0.6223; 0.0965 0.3974 0.3679; 0.1334 0.3475 0.1245; 0.1703 0.1428 0.8442; 0.0722 0.1458 0.5732; 0.1724 0.1637 0.3188"}}, "notes_on_the_results": {"doubts": ["In r²SCAN and HSE06 the polar cell lies 26 to 29% of the way from the pure phase to the tetragonal phase, so its piezoelectric constants can be far from an undistorted one's.", "The polar phase's softest strain has a modulus of 48 GPa in r²SCAN+rVV10, 38 GPa in r²SCAN, 42 GPa in PBEsol, 36 GPa in LDA and 18 GPa in HSE06, so the constants d that involve it are uncertain.", "In every method the tetragonal cell has distorted with the cell's own period, and only 48 to 57% of the Hf and Zr that could have eight bonds keep them. That can halve its permittivity.", "In r²SCAN+rVV10 the tetragonal cell would deform if it were wholly free, so its permittivity is only that of a held cell. The other methods weren't tested for that."]}, "run_times": ["one phase's search with PET-MAD, and its r²SCAN+rVV10 relaxations in our DFT code, 6 runs (94 atoms): 415 to 3,969 s each on 8 vCPUs (AMD EPYC).", "r²SCAN+rVV10 relaxations and responses to fields and strains, for 3 phases, in our DFT code (94 atoms): 5,079 s on 16 vCPUs (Intel Xeon 6975P-C).", "the phases relaxed again in r²SCAN, in our DFT code, with steps from PET-MAD (94 atoms): 139 s on 8 vCPUs (AMD EPYC).", "r²SCAN relaxations and responses to fields and strains, for 3 phases, in our DFT code (94 atoms): 3,904 s on 16 vCPUs (Intel Xeon).", "the phases relaxed again in PBEsol, in our DFT code, with steps from PET-MAD (94 atoms): 98 s on 8 vCPUs (AMD EPYC).", "PBEsol relaxations and responses to fields and strains, for 3 phases, in our DFT code (94 atoms): 1,323 s on 16 vCPUs (AMD EPYC).", "the phases relaxed again in LDA, in our DFT code, with steps from PET-MAD (94 atoms): 111 s on 8 vCPUs (AMD EPYC).", "LDA relaxations and responses to fields and strains, for 3 phases, in our DFT code (94 atoms): 2,325 s on 16 vCPUs (AMD EPYC 9755).", "HSE06 relaxations and responses to fields and strains, for 3 phases, in our DFT code (94 atoms): 506 s on one H100."]}